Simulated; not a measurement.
{"series": "Capture at the levels of Te_Si–O_i in silicon", "what_changes": "the charge", "about": "These values are gathered from the members' own records, and the series may have further members that aren't given here. A pair of members is compared in the methods that have both. The methods disagree on it if two put it in opposite orders, each by more than any stated margin, and it's otherwise too close to tell if one is within that margin. Signs are counted likewise. A percentage is null where the mean size is within the margin. Agreement between methods doesn't show that they're right.", "quantities": [{"quantity": "the level above the valence band, in eV", "methods_and_checks": ["DFT, in supercells of 120 to 224 sites, with the screened hybrid HSE06, r²SCAN with 1/ε∞ of exact exchange (DD-r²SCAN), the middle-range hybrid HISS and plain r²SCAN. Each has its own band edges and its own curves, along the line between the two charges' minima. A small v is a vacancy. HSE06's levels passed their lab check, missing 55 measured ones, mostly in Si, Ge and GaN, by 0.13 eV on average (10% of the gap), while HISS's and r²SCAN's failed it. HSE06's differences within a host missed by 0.14 eV, nearly their own mean size, its only three in oxides were about 0.4 eV too shallow, and no gate oxide or silicon nitride was checked."], "members": [{"member": "(+2/+1)", "HSE06": 0.77, "DD-r²SCAN": 0.71, "HISS": 1.05, "r²SCAN": 0.43}, {"member": "(+1/0)", "note": "Its own record has further notes.", "HSE06": 1.04, "HISS": 1.33, "r²SCAN": 0.69}]}, {"quantity": "the mean of the two charges' relaxation energies, in eV", "methods_and_checks": ["DFT, in supercells of 120 to 224 sites, with the screened hybrid HSE06, r²SCAN with 1/ε∞ of exact exchange (DD-r²SCAN), the middle-range hybrid HISS and plain r²SCAN. Each has its own band edges and its own curves, along the line between the two charges' minima. A small v is a vacancy. These missed their lab check: 20 in HSE06, mostly in GaN, were too large by 0.17 eV on average (53% of their mean), as an offset and not a factor, though changes within a host were good to 28%."], "members": [{"member": "(+2/+1)", "HSE06": 0.03, "DD-r²SCAN": 0.04, "HISS": 0.04, "r²SCAN": 0.03}, {"member": "(+1/0)", "note": "Its own record has further notes.", "HSE06": 0.01, "DD-r²SCAN": 0.01, "HISS": 0.01, "r²SCAN": 0.01}], "agreement": {"margin": 0.03, "all methods": {"on_each_member's_sign": {"agree": 0, "disagree": 0}, "on_each_pair's_order": {"agree": 0, "disagree": 0}}, "DD-r²SCAN against HSE06": {"on_each_member's_sign": {"agree": 0, "disagree": 0}, "on_each_pair's_order": {"agree": 0, "disagree": 0}, "mean_difference": 0.005, "mean_absolute_difference_as_percent_of_the_mean_size": null, "mean_absolute_difference_in_changes_between_members_as_percent_of_their_mean_size": null}, "HISS against HSE06": {"on_each_member's_sign": {"agree": 0, "disagree": 0}, "on_each_pair's_order": {"agree": 0, "disagree": 0}, "mean_difference": 0.005, "mean_absolute_difference_as_percent_of_the_mean_size": null, "mean_absolute_difference_in_changes_between_members_as_percent_of_their_mean_size": null}, "r²SCAN against HSE06": {"on_each_member's_sign": {"agree": 0, "disagree": 0}, "on_each_pair's_order": {"agree": 0, "disagree": 0}, "mean_difference": 0.0, "mean_absolute_difference_as_percent_of_the_mean_size": null, "mean_absolute_difference_in_changes_between_members_as_percent_of_their_mean_size": null}}}, {"quantity": "the classical barrier to capturing an electron, in eV, where the level is in the gap and the curves give one under 2.5", "methods_and_checks": ["DFT, in supercells of 120 to 224 sites, with the screened hybrid HSE06, r²SCAN with 1/ε∞ of exact exchange (DD-r²SCAN), the middle-range hybrid HISS and plain r²SCAN. Each has its own band edges and its own curves, along the line between the two charges' minima. A small v is a vacancy. These missed their lab check: half of 16 in HSE06 were 0.12 to 2.3 eV where the measured activation energy is under 0.09, so a high one doesn't show that the real capture is slow."], "members": [{"member": "(+2/+1)", "note": "HSE06's, DD-r²SCAN's and HISS's rest on an extended curve."}, {"member": "(+1/0)", "note": "Its own record has further notes. HSE06's is 0.2 to 0.3, by where the extension begins. r²SCAN's rests on an extended curve."}]}]}